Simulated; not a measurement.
{"formula": "Mn23FeO32", "space_group": "P-1", "property": "band gap", "method": {"name": "HSE06, without phonons or spin–orbit coupling", "program": "dft", "known_error": "In our tests on 44 magnetic insulators of 3d metals, HSE06 missed the measured gap, mostly an edge of absorption, by 0.7 eV on average, and was usually too wide."}, "notes": ["Whether the gap is direct is left open, since the calculated cell is nearly 4 copies of a smaller one, whose bands it folds together.", "Excitations within a partly filled d shell can absorb light far below this gap.", "The remaining notes are on the crystal's structure and ground state.", "r²SCAN+U can choose the wrong magnetic order, or give one to a crystal that really has none."], "caution": "The crystal's structure or ground state is in some doubt; see the notes after the results.", "structure": {"cell": {"a": 6.258, "b": 10.276, "c": 10.28, "alpha": 105.17, "beta": 94.78, "gamma": 94.48}, "sites": [["Mn", "1a", 0, 0, 0], ["Mn", "1e", 0.5, 0.5, 0], ["Mn", "1f", 0.5, 0, 0.5], ["Mn", "2i", 0.0014, 0.5645, 0.1872], ["Mn", "2i", 0.0019, 0.9382, 0.312], ["Mn", "2i", 0.0066, 0.7477, 0.7478], ["Mn", "2i", 0.2442, 0.2508, 0.5038], ["Mn", "2i", 0.2489, 0.2501, 0.0008], ["Mn", "2i", 0.2516, 0.7507, -0.0009], ["Mn", "2i", 0.2548, 0.7507, 0.4994], ["Mn", "2i", 0.4913, 0.4357, 0.3138], ["Mn", "2i", 0.4989, 0.2504, 0.7513], ["Mn", "2i", 0.5013, 0.9373, 0.8115], ["Fe", "1g", 0, 0.5, 0.5], ["O", "2i", 0.0054, 0.1294, 0.8937], ["O", "2i", 0.0046, 0.1438, 0.3794], ["O", "2i", 0.01, 0.6425, 0.8769], ["O", "2i", 0.012, 0.6327, 0.3905], ["O", "2i", 0.2139, 0.3729, 0.3862], ["O", "2i", 0.2263, 0.1296, 0.1163], ["O", "2i", 0.229, 0.8651, 0.8777], ["O", "2i", 0.2395, 0.6311, 0.6159], ["O", "2i", 0.2708, 0.135, 0.6232], ["O", "2i", 0.2718, 0.372, 0.8864], ["O", "2i", 0.2733, 0.6356, 0.1205], ["O", "2i", 0.2743, 0.8723, 0.3847], ["O", "2i", 0.4888, 0.3574, 0.6231], ["O", "2i", 0.4902, 0.3723, 0.1082], ["O", "2i", 0.4945, 0.8571, 0.1203], ["O", "2i", 0.4991, 0.8703, 0.6062]], "relaxed_in": "r²SCAN+U (U = 1.7 eV on Mn and 2.5 eV on Fe)", "starting_structure": "a calculated one from the Materials Project"}, "values": {"band_gap_eV": 2.55, "gap_type": null, "least_direct_gap_eV": null, "sizes_of_the_largest_moments_within_atomic_spheres_μB": {"Mn": 4.06, "Fe": 3.98, "O": 0.13}}, "ground_state": {"method": "r²SCAN+U", "program": "dft", "energy_above_hull_meV_per_atom": 3, "band_gap_eV": 1.25, "magnetic_order": "ferrimagnetic"}, "notes_on_the_results": {"notes": ["The remaining notes are on the crystal's structure and ground state.", "In its magnetic order, a distortion shifts atoms by up to 0.01 Å, which is averaged out in the structure that is given."]}, "run_times": {"this_property": ["HSE06 single point with band energies (56 atoms, 12 k-points, bands at 6 k-points, spin-polarised): 6.9 min on 32 vCPUs (Intel Xeon)."]}}